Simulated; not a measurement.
{"formula": "SiP2O7", "space_group": "P6_3/m", "property": "surface energy and band edges", "of": {"face": "(0 0 0 1)", "termination": "half a plane of Si, with 3 O at 1.04 Å beneath it as cut"}, "method": {"name": "r²SCAN on a slab, with HSE06 for the band edges that are marked so", "program": "dft", "known_error": "In our tests on ten faces, ionisation energies were on average 0.4 eV off in HSE06 and 0.8 in r²SCAN, and up to 1.1 and 1.7 too low (MgO), and seven faces' affinities 0.3 and 0.4 eV off on average, and up to 0.9 and 1.2; the surface energy is untested."}, "notes": ["The band edges are the crystal's own, and leave out the face's states in the gap.", "The cut leaves half of one plane on each side, and a face that ends in a whole plane can have very different values.", "The cut breaks 15.6 Si–O (1.77 Å) bonds per nm², for the two new faces together.", "The slab is bare and stoichiometric. A learned potential (PET-OMat) chose its cut and starting positions, from which r²SCAN relaxed it, with its middle held. A reconstruction may have been missed.", "The remaining notes are on the crystal's structure and ground state.", "A real form can lie above another if it is made at high pressure or temperature. DFT can also misrank two forms, as r²SCAN puts rutile above anatase, and hcp Co above bcc.", "The gap in r²SCAN is typically 20 to 30% too narrow, by our tests."], "caution": "Some of these results are doubtful; see the notes after them.", "structure": {"cell": {"a": 4.718, "c": 12.032}, "sites": [["Si", "2b", 0, 0, 0], ["P", "4f", "1/3", "2/3", 0.12], ["O", "2c", "1/3", "2/3", 0.25], ["O", "12i", 0.0637, 0.3298, 0.086]], "relaxed_in": "r²SCAN", "starting_structure": "a measured one from the Crystallography Open Database", "slab": {"atoms": 80, "thickness_A": 24.1, "surface_cell": {"a": 4.72, "b": 8.17, "gamma": 90.0}}}, "values": {"surface_energy_J_per_m2": 1.25, "ionisation_energy_eV": 10.11, "electron_affinity_eV": 3.13, "ionisation_energy_hse06_eV": 11.04, "electron_affinity_hse06_eV": 2.85, "gap_at_face_eV": 5.38, "filled_surface_states_above_valence_top_eV": 0.4, "empty_surface_states_below_conduction_bottom_eV": 1.21, "tensile_surface_stress_averaged_over_directions_N_per_m": -0.2, "outer_atoms_move_out_from_slab_middle_A": {"Si": -1.95}}, "ground_state": {"method": "r²SCAN", "program": "dft", "energy_above_hull_meV_per_atom": 6, "magnetic_order": "none"}, "notes_on_the_results": {"notes": ["Relaxing forms new Si–O bonds of 1.62 Å in place of severed ones.", "It moves O atoms by up to 3.1 Å, so the values are of a face that has rearranged, and may no longer end as it was cut.", "The face's states suggest that broken Si–O bonds are left dangling, and a face that rebonds can have a far lower energy and other band edges.", "The gap is wider than any in our tests, so the band edges may be off by more than in those.", "The remaining notes are on the crystal's structure and ground state.", "The crystal's relaxation began in space group P6_3 with 20 atoms in the primitive cell, and ended within 0.03 Å of the higher symmetry of space group P6_3/m.", "The crystal lies 6 meV per atom above another structure of this formula, a measured one (COD 8103663) in space group P2_1/c."]}, "run_times": {"this_property": ["The learned potential PET-OMat, first guess at the structure, which DFT may not use (20 atoms): 9 s on 4 vCPUs (AMD EPYC).", "The learned potential PET-OMat, screening and relaxations of candidate slabs, 4 runs: from 2.6 min (at most 128 atoms, 1 face) to 13 min (at most 128 atoms, 12 faces) on 16 vCPUs (AMD EPYC), summing to 25 min.", "r²SCAN relaxation in a fixed cell, 6 runs (cell with vacuum): from 22 s (60 atoms, 8 k-points, 6 steps) to 1.9 min (160 atoms, 4 k-points, 8 steps) on 16 vCPUs (AMD EPYC), summing to 5.5 min.", "r²SCAN single point, 8 runs: from 10 s (40 atoms, 30 k-points) to 53 s (160 atoms, 6 k-points, cell with vacuum) on 16 vCPUs (AMD EPYC), summing to 3.4 min.", "r²SCAN single point, 4 runs: from 12 s (20 atoms, 60 k-points) to 18 s (60 atoms, 3 k-points, cell with vacuum) on 4 vCPUs (AMD EPYC), summing to 59 s.", "r²SCAN single point with band energies, 3 runs (cell with vacuum): from 59 s (80 atoms, 15 k-points, bands at 29 k-points) to 6.2 min (160 atoms, 6 k-points, bands at 14 k-points) on 16 vCPUs, summing to 8.4 min.", "r²SCAN single point with band energies, 2 runs (20 atoms, bands at 1 k-point): 7 s (32 k-points) and 9 s (50 k-points) on 4 vCPUs (AMD EPYC).", "HSE06 single point with band energies (20 atoms, 32 k-points, bands at 1 k-point): 17 s on 16 vCPUs (AMD EPYC).", "HSE06 single point, 2 runs (cell with vacuum): 3.6 min (40 atoms, 6 k-points) and 4.8 min (60 atoms, 3 k-points) on 16 vCPUs (AMD EPYC).", "HSE06 single point (100 atoms, 2 k-points, cell with vacuum): 9.6 min on 32 vCPUs (AMD EPYC).", "Together these used 19 vCPU-hours.", "These runs were for 3 cuts of its faces together."]}}